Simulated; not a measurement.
{"material": "Al₃Sc(111) on Nb-ended NbB₂(0001) (aluminium diboride structure)", "family": "metal films on ceramics with which they would react", "design": {"metal": "Al3Sc(111)", "substrate": "NbB2(0001):Nb"}, "interface": "Al₃Sc(111) on Nb-ended NbB₂(0001) (aluminium diboride structure)", "metal_structure": "L1₂", "model": "A clean film on a clean face, at 0 K. It is strained to a common cell with at least six of its atoms to a layer, and never to a smaller one or a multiple of that, even where the two lattices match, so it usually meets the face at many different sites. The work of adhesion is the work to part them, or twice the metal's surface energy if that is less. The contact angle follows from it by the Young–Dupré equation.", "method": "r²SCAN+rVV10 with PAW at 450 eV, in the DFT code. The learned potential PET-MAD searched for the face's reconstruction and the film's placing, and DFT relaxed the lowest that it found, with the ceramic's lower half held and the film's outer layers rigid. There is no dipole correction. Each material's crystal and surface energy, and an insulator's band edges, were calculated once beforehand, and aren't among this design's timed runs.", "check_against_measurements": {"summary": "This method failed its check. On 45 pairs that would react, changes in the work of adhesion were 1.3 J/m² from those of liquid drops, mostly read at second hand, where 0.45 was allowed and predicting none gives 0.94. Under half of the large changes had the right sign. The drops' works were divided by 0.78, for temperature. A real drop lies on the products of its reaction, while this film lies on the unreacted crystal. The angle was not scored, and the height and any barrier are unchecked.", "properties": {}}, "known_limit": "The work to part is the strained film's, while the metal's surface energy is the unstrained one. The contact angle, the cap on the work of adhesion and any interface energy therefore mix the two, and may be biased where the strain changes the film's area by over 5%, as it does in this cell. The size of that bias wasn't calculated.", "warnings": ["The film is perfectly ordered, and none of its elements is let gather at a face. Its contact angle is only formal."], "work_of_adhesion_J_per_m2": 3.0, "work_to_part_J_per_m2": 3.98, "work_to_part_before_sides_relax_J_per_m2": 4.29, "work_to_part_by_PET_MAD_J_per_m2": 3.58, "given_back_as_sides_relax_J_per_m2": {"film": 0.19, "ceramic": 0.13}, "contact_angle_degrees": 0, "metal_surface_energy_J_per_m2": 1.5, "ceramic_surface_energy_mean_of_both_faces_J_per_m2": 3.32, "first_layer_above_highest_ceramic_atom_angstrom": 2.31, "first_layer_to_nearest_ceramic_atom": {"Al–B": {"least_angstrom": 3.85, "mean_angstrom": 4.02, "film_atoms": 12, "film_atoms_near_the_least": 10, "near_means_within_angstrom": 0.35}, "Al–Nb": {"least_angstrom": 2.65, "mean_angstrom": 2.72, "film_atoms": 12, "film_atoms_near_the_least": 12, "near_means_within_angstrom": 0.35}, "Sc–B": {"least_angstrom": 4.14, "mean_angstrom": 4.21, "film_atoms": 4, "film_atoms_near_the_least": 4, "near_means_within_angstrom": 0.35}, "Sc–Nb": {"least_angstrom": 2.79, "mean_angstrom": 2.91, "film_atoms": 4, "film_atoms_near_the_least": 4, "near_means_within_angstrom": 0.35}}, "in_the_top_angstrom_of_a_cell_of_the_bare_face": "1 Nb", "area_angstrom2": 108.2, "film_principal_strains": [-0.0314, -0.0314], "angle_as_laid_between_film_shortest_in_plane_bond_and_face_shortest_repeat_degrees": 13.9, "k_mesh": [3, 3, 1], "crystals": ["Al₃Sc is indexed in Pm-3m, with a = 4.079 Å, as DFT relaxed it. It started from the Materials Project's entry mp-2121, which PET-MAD relaxed first."], "structure_relaxed_by_PET_MAD": {"cell_angstrom": [[-7.749, -8.053, 0.0], [3.1, -10.738, 0.0], [0.0, 0.0, 28.853]], "elements": ["B", "B", "B", "B", "B", "B", "B", "B", "B", "B", "B", "B", "B", "B", "B", "B", "B", "B", "B", "B", "B", "B", "B", "B", "B", "B", "Nb", "Nb", "Nb", "Nb", "Nb", "Nb", "Nb", "Nb", "Nb", "Nb", "Nb", "Nb", "Nb", "B", "B", "B", "B", "B", "B", "B", "B", "B", "B", "B", "B", "B", "B", "B", "B", "B", "B", "B", "B", "B", "B", "B", "B", "B", "B", "Nb", "Nb", "Nb", "Nb", "Nb", "Nb", "Nb", "Nb", "Nb", "Nb", "Nb", "Nb", "Nb", "B", "B", "B", "B", "B", "B", "B", "B", "B", "B", "B", "B", "B", "B", "B", "B", "B", "B", "B", "B", "B", "B", "B", "B", "B", "B", "Nb", "Nb", "Nb", "Nb", "Nb", "Nb", "Nb", "Nb", "Nb", "Nb", "Nb", "Nb", "Nb", "Al", "Al", "Al", "Al", "Al", "Al", "Al", "Al", "Al", "Al", "Al", "Al", "Sc", "Sc", "Sc", "Sc", "Al", "Al", "Al", "Al", "Al", "Al", "Al", "Al", "Al", "Al", "Al", "Al", "Sc", "Sc", "Sc", "Sc", "Al", "Al", "Al", "Al", "Al", "Al", "Al", "Al", "Al", "Al", "Al", "Al", "Sc", "Sc", "Sc", "Sc", "Al", "Al", "Al", "Al", "Al", "Al", "Al", "Al", "Al", "Al", "Al", "Al", "Sc", "Sc", "Sc", "Sc"], "positions_angstrom": [[-3.1, -14.317, 5.5], [-4.65, -11.633, 5.5], [-6.2, -8.948, 5.5], [-1.55, -11.633, 5.5], [-3.1, -8.948, 5.5], [-4.65, -6.264, 5.5], [-0.0, -8.948, 5.5], [-1.55, -6.264, 5.5], [-3.1, -3.58, 5.5], [1.55, -6.264, 5.5], [-0.0, -3.58, 5.5], [1.55, -11.633, 5.5], [-4.65, -17.002, 5.5], [-1.55, -15.212, 5.5], [-3.1, -12.528, 5.5], [-4.65, -9.843, 5.5], [0.0, -12.528, 5.5], [-1.55, -9.843, 5.5], [-3.1, -7.159, 5.5], [1.55, -9.843, 5.5], [0.0, -7.159, 5.5], [-1.55, -4.474, 5.5], [-4.65, -15.212, 5.5], [-6.199, -12.528, 5.5], [0.0, -1.79, 5.5], [-6.199, -7.159, 5.5], [-3.1, -16.107, 7.157], [-4.65, -13.423, 7.157], [-6.199, -10.738, 7.157], [-1.55, -13.423, 7.157], [-3.1, -10.738, 7.157], [-4.65, -8.054, 7.157], [0.0, -10.738, 7.157], [-1.55, -8.054, 7.157], [-3.1, -5.369, 7.157], [1.55, -8.054, 7.157], [0.0, -5.369, 7.157], [-1.55, -2.685, 7.157], [-0.0, -0.0, 7.157], [-3.1, -14.317, 8.788], [-4.65, -11.633, 8.788], [-6.199, -8.948, 8.788], [-1.55, -11.633, 8.788], [-3.1, -8.948, 8.788], [-4.65, -6.264, 8.788], [0.0, -8.948, 8.788], [-1.55, -6.264, 8.788], [-3.1, -3.579, 8.788], [1.55, -6.264, 8.788], [0.0, -3.579, 8.788], [1.55, -11.633, 8.788], [-4.65, -17.001, 8.788], [-1.55, -15.212, 8.788], [-3.1, -12.527, 8.788], [-4.65, -9.843, 8.788], [0.0, -12.527, 8.788], [-1.55, -9.843, 8.788], [-3.1, -7.158, 8.788], [1.55, -9.843, 8.788], [0.0, -7.158, 8.788], [-1.55, -4.474, 8.788], [-4.65, -15.212, 8.788], [-6.199, -12.527, 8.788], [0.0, -1.79, 8.788], [-6.199, -7.158, 8.788], [-3.094, -16.1, 10.45], [-4.649, -13.407, 10.467], [-6.204, -10.739, 10.472], [-1.549, -13.418, 10.457], [-3.11, -10.73, 10.461], [-4.653, -8.054, 10.458], [-0.0, -10.738, 10.449], [-1.548, -8.048, 10.456], [-3.092, -5.368, 10.456], [1.557, -8.048, 10.451], [0.009, -5.365, 10.476], [-1.546, -2.694, 10.468], [-0.002, -0.01, 10.456], [-3.086, -14.3, 12.127], [-4.666, -11.61, 12.2], [-6.223, -8.952, 12.156], [-1.557, -11.617, 12.133], [-3.114, -8.928, 12.138], [-4.644, -6.259, 12.106], [0.008, -8.947, 12.127], [-1.548, -6.277, 12.145], [-3.095, -3.595, 12.14], [1.581, -6.26, 12.158], [-0.005, -3.593, 12.205], [1.54, -11.649, 12.143], [-4.641, -17.002, 12.102], [-1.535, -15.204, 12.142], [-3.102, -12.499, 12.148], [-4.671, -9.832, 12.174], [-0.01, -12.533, 12.12], [-1.552, -9.829, 12.104], [-3.098, -7.151, 12.151], [1.547, -9.851, 12.105], [0.019, -7.171, 12.121], [-1.545, -4.497, 12.178], [-4.634, -15.195, 12.133], [-6.191, -12.512, 12.214], [-0.016, -1.808, 12.169], [-6.209, -7.159, 12.124], [-3.073, -16.096, 13.65], [-4.569, -13.408, 13.736], [-6.25, -10.676, 13.82], [-1.532, -13.392, 13.693], [-3.074, -10.654, 13.701], [-4.701, -7.998, 13.686], [-0.016, -10.736, 13.673], [-1.534, -8.079, 13.693], [-3.114, -5.391, 13.764], [1.607, -8.1, 13.672], [0.03, -5.486, 13.692], [-1.614, -2.709, 13.729], [-0.048, 0.012, 13.69], [-5.795, -10.94, 16.437], [-4.459, -16.278, 15.981], [-9.848, -14.78, 16.066], [-8.188, -20.314, 15.984], [-8.344, -10.046, 16.09], [-7.276, -15.494, 16.004], [-12.501, -14.275, 15.972], [-11.023, -19.83, 16.102], [-6.5, -8.188, 16.039], [-5.274, -13.639, 16.317], [-10.587, -12.09, 16.076], [-9.043, -17.756, 15.977], [-7.896, -12.728, 16.372], [-6.299, -18.234, 16.274], [-11.626, -17.022, 16.301], [-10.257, -22.4, 16.294], [-6.715, -14.031, 18.621], [-8.218, -8.633, 18.6], [-10.538, -18.075, 18.611], [-12.108, -12.671, 18.587], [-9.422, -13.333, 18.604], [-7.859, -18.726, 18.579], [-5.515, -9.303, 18.616], [-4.012, -14.708, 18.605], [-7.448, -11.294, 18.655], [-5.935, -16.692, 18.588], [-11.341, -15.346, 18.563], [-9.773, -20.731, 18.557], [-8.659, -16.04, 18.542], [-10.154, -10.642, 18.569], [-4.734, -12.025, 18.698], [-6.305, -6.615, 18.569], [-9.016, -11.78, 20.998], [-7.466, -17.148, 20.998], [-12.89, -15.806, 20.998], [-11.34, -21.175, 20.998], [-6.304, -12.451, 20.998], [-4.754, -17.82, 20.998], [-10.178, -16.477, 20.998], [-8.628, -21.846, 20.998], [-8.241, -14.464, 20.998], [-6.691, -19.833, 20.998], [-12.116, -18.491, 20.998], [-10.566, -23.86, 20.998], [-7.078, -9.766, 20.998], [-5.529, -15.135, 20.998], [-10.953, -13.793, 20.998], [-9.403, -19.162, 20.998], [-5.916, -10.885, 23.353], [-4.366, -16.254, 23.353], [-9.791, -14.911, 23.353], [-8.241, -20.28, 23.353], [-8.628, -10.214, 23.353], [-7.078, -15.583, 23.353], [-12.503, -14.24, 23.353], [-10.953, -19.609, 23.353], [-6.691, -8.2, 23.353], [-5.141, -13.569, 23.353], [-10.566, -12.227, 23.353], [-9.016, -17.596, 23.353], [-7.853, -12.898, 23.353], [-6.304, -18.267, 23.353], [-11.728, -16.925, 23.353], [-10.178, -22.294, 23.353]]}, "structure_relaxed_by_DFT": {"cell_angstrom": [[-7.749, -8.053, 0.0], [3.1, -10.738, 0.0], [0.0, 0.0, 28.853]], "elements": ["B", "B", "B", "B", "B", "B", "B", "B", "B", "B", "B", "B", "B", "B", "B", "B", "B", "B", "B", "B", "B", "B", "B", "B", "B", "B", "Nb", "Nb", "Nb", "Nb", "Nb", "Nb", "Nb", "Nb", "Nb", "Nb", "Nb", "Nb", "Nb", "B", "B", "B", "B", "B", "B", "B", "B", "B", "B", "B", "B", "B", "B", "B", "B", "B", "B", "B", "B", "B", "B", "B", "B", "B", "B", "Nb", "Nb", "Nb", "Nb", "Nb", "Nb", "Nb", "Nb", "Nb", "Nb", "Nb", "Nb", "Nb", "B", "B", "B", "B", "B", "B", "B", "B", "B", "B", "B", "B", "B", "B", "B", "B", "B", "B", "B", "B", "B", "B", "B", "B", "B", "B", "Nb", "Nb", "Nb", "Nb", "Nb", "Nb", "Nb", "Nb", "Nb", "Nb", "Nb", "Nb", "Nb", "Al", "Al", "Al", "Al", "Al", "Al", "Al", "Al", "Al", "Al", "Al", "Al", "Sc", "Sc", "Sc", "Sc", "Al", "Al", "Al", "Al", "Al", "Al", "Al", "Al", "Al", "Al", "Al", "Al", "Sc", "Sc", "Sc", "Sc", "Al", "Al", "Al", "Al", "Al", "Al", "Al", "Al", "Al", "Al", "Al", "Al", "Sc", "Sc", "Sc", "Sc", "Al", "Al", "Al", "Al", "Al", "Al", "Al", "Al", "Al", "Al", "Al", "Al", "Sc", "Sc", "Sc", "Sc"], "positions_angstrom": [[-3.1, -14.317, 5.5], [-4.65, -11.633, 5.5], [-6.2, -8.948, 5.5], [-1.55, -11.633, 5.5], [-3.1, -8.948, 5.5], [-4.65, -6.264, 5.5], [-0.0, -8.948, 5.5], [-1.55, -6.264, 5.5], [-3.1, -3.58, 5.5], [1.55, -6.264, 5.5], [-0.0, -3.58, 5.5], [1.55, -11.633, 5.5], [-4.65, -17.002, 5.5], [-1.55, -15.212, 5.5], [-3.1, -12.528, 5.5], [-4.65, -9.843, 5.5], [0.0, -12.528, 5.5], [-1.55, -9.843, 5.5], [-3.1, -7.159, 5.5], [1.55, -9.843, 5.5], [0.0, -7.159, 5.5], [-1.55, -4.474, 5.5], [-4.65, -15.212, 5.5], [-6.199, -12.528, 5.5], [0.0, -1.79, 5.5], [-6.199, -7.159, 5.5], [-3.1, -16.107, 7.157], [-4.65, -13.423, 7.157], [-6.199, -10.738, 7.157], [-1.55, -13.423, 7.157], [-3.1, -10.738, 7.157], [-4.65, -8.054, 7.157], [0.0, -10.738, 7.157], [-1.55, -8.054, 7.157], [-3.1, -5.369, 7.157], [1.55, -8.054, 7.157], [0.0, -5.369, 7.157], [-1.55, -2.685, 7.157], [0.0, -0.0, 7.157], [-3.1, -14.317, 8.788], [-4.65, -11.633, 8.788], [-6.199, -8.948, 8.788], [-1.55, -11.633, 8.788], [-3.1, -8.948, 8.788], [-4.65, -6.264, 8.788], [0.0, -8.948, 8.788], [-1.55, -6.264, 8.788], [-3.1, -3.579, 8.788], [1.55, -6.264, 8.788], [0.0, -3.579, 8.788], [1.55, -11.633, 8.788], [-4.65, -17.001, 8.788], [-1.55, -15.212, 8.788], [-3.1, -12.527, 8.788], [-4.65, -9.843, 8.788], [0.0, -12.527, 8.788], [-1.55, -9.843, 8.788], [-3.1, -7.158, 8.788], [1.55, -9.843, 8.788], [0.0, -7.158, 8.788], [-1.55, -4.474, 8.788], [-4.65, -15.212, 8.788], [-6.199, -12.527, 8.788], [0.0, -1.79, 8.788], [-6.199, -7.158, 8.788], [-3.092, -16.111, 10.425], [-4.648, -13.419, 10.438], [-6.201, -10.747, 10.444], [-1.548, -13.427, 10.43], [-3.109, -10.739, 10.438], [-4.652, -8.059, 10.431], [-0.005, -10.749, 10.424], [-1.552, -8.055, 10.428], [-3.095, -5.374, 10.426], [1.551, -8.055, 10.426], [0.006, -5.372, 10.441], [-1.549, -2.697, 10.436], [-0.0, -0.015, 10.43], [-3.092, -14.312, 12.106], [-4.664, -11.629, 12.172], [-6.214, -8.966, 12.122], [-1.559, -11.634, 12.103], [-3.112, -8.941, 12.113], [-4.642, -6.266, 12.081], [0.0, -8.956, 12.095], [-1.549, -6.28, 12.11], [-3.091, -3.601, 12.108], [1.569, -6.27, 12.126], [0.005, -3.6, 12.157], [1.544, -11.66, 12.109], [-4.641, -17.012, 12.079], [-1.536, -15.215, 12.114], [-3.107, -12.519, 12.127], [-4.667, -9.849, 12.146], [-0.004, -12.545, 12.092], [-1.554, -9.84, 12.08], [-3.1, -7.16, 12.125], [1.546, -9.862, 12.08], [0.01, -7.172, 12.089], [-1.543, -4.5, 12.136], [-4.64, -15.209, 12.104], [-6.19, -12.53, 12.174], [-0.006, -1.819, 12.13], [-6.207, -7.171, 12.092], [-3.079, -16.108, 13.607], [-4.578, -13.438, 13.721], [-6.254, -10.698, 13.799], [-1.523, -13.407, 13.671], [-3.075, -10.677, 13.667], [-4.704, -8.007, 13.657], [-0.024, -10.747, 13.634], [-1.542, -8.079, 13.664], [-3.105, -5.393, 13.735], [1.588, -8.111, 13.617], [0.02, -5.48, 13.671], [-1.588, -2.725, 13.684], [-0.045, -0.015, 13.657], [-5.824, -10.877, 16.428], [-4.498, -16.208, 15.93], [-9.829, -14.752, 16.038], [-8.231, -20.29, 15.956], [-8.369, -10.004, 16.052], [-7.24, -15.443, 15.969], [-12.495, -14.258, 15.929], [-11.069, -19.792, 16.086], [-6.504, -8.159, 15.991], [-5.268, -13.55, 16.324], [-10.604, -12.071, 16.034], [-9.039, -17.724, 15.932], [-7.907, -12.681, 16.325], [-6.308, -18.2, 16.212], [-11.62, -16.993, 16.263], [-10.271, -22.384, 16.251], [-6.718, -13.997, 18.589], [-8.218, -8.614, 18.568], [-10.531, -18.047, 18.596], [-12.112, -12.65, 18.553], [-9.418, -13.305, 18.571], [-7.865, -18.699, 18.554], [-5.514, -9.272, 18.6], [-4.016, -14.683, 18.593], [-7.456, -11.264, 18.64], [-5.925, -16.666, 18.57], [-11.334, -15.323, 18.538], [-9.781, -20.704, 18.536], [-8.648, -16.017, 18.484], [-10.161, -10.618, 18.511], [-4.737, -11.987, 18.652], [-6.303, -6.586, 18.5], [-9.017, -11.762, 20.964], [-7.467, -17.131, 20.964], [-12.891, -15.788, 20.964], [-11.342, -21.157, 20.964], [-6.304, -12.433, 20.964], [-4.755, -17.802, 20.964], [-10.179, -16.46, 20.964], [-8.629, -21.828, 20.964], [-8.242, -14.446, 20.964], [-6.692, -19.815, 20.964], [-12.116, -18.473, 20.964], [-10.567, -23.842, 20.964], [-7.079, -9.748, 20.964], [-5.53, -15.117, 20.964], [-10.954, -13.775, 20.964], [-9.404, -19.144, 20.964], [-5.917, -10.867, 23.32], [-4.367, -16.236, 23.32], [-9.792, -14.894, 23.32], [-8.242, -20.262, 23.32], [-8.629, -10.196, 23.32], [-7.079, -15.565, 23.32], [-12.504, -14.222, 23.32], [-10.954, -19.591, 23.32], [-6.692, -8.183, 23.32], [-5.142, -13.551, 23.32], [-10.567, -12.209, 23.32], [-9.017, -17.578, 23.32], [-7.854, -12.88, 23.32], [-6.304, -18.249, 23.32], [-11.729, -16.907, 23.32], [-10.179, -22.276, 23.32]]}, "work_of_adhesion_is_capped": "The calculated work to part is larger than the metal's own work of cohesion, so the work of adhesion is the latter. The work to part is the interface's, and a margin of under about 0.1 J/m² doesn't settle which would break first.", "notes_on_the_results": {"warnings": ["By PET-MAD's energies of known phases, these two would react, by 0.07 eV an atom. This is their contact before any new phase has grown."]}, "run_times": ["search of a film's placings with PET-MAD (181 atoms): 130 s on 16 vCPUs (AMD EPYC).", "r²SCAN+rVV10 relaxation of a slab, 5 runs (64 to 181 atoms): 39 to 448 s each on 16 vCPUs (Intel Xeon)."]}